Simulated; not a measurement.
{"material": "SrAl2", "space_group": "Imma (74)", "method": "Plane-wave PAW DFT in our DFT code, on a perfect, fully ordered crystal, which may really be disordered, or stable only at another pressure or temperature. The main method, r²SCAN, relaxed it at 0 K within its space group, and searched its primitive cell for a lower electronic or magnetic state. Its Fermi surface is in r²SCAN, PBEsol, LAK (the meta-GGA of Lebeda, Aschebrock and Kümmel), HSE06 and r²SCAN with spin–orbit coupling, all from that structure and any moments, with no further search. Spin–orbit coupling is left out unless it's named. The interpolated bands were cut into sheets at a row of energies, for a thermal mean at 295 K, and Chambers's formula was summed over the electrons' semiclassical orbits on them, without magnetic breakdown. Except in any section on phonons, the scattering isn't calculated. Every state is assumed to have either the same mean free path λ or the same relaxation time, whose size then cancels from the weak-field Hall coefficient.", "definitions": "The Hall tensor R is that of E = (R B) × J, and is negative for electrons. Its mean is a third of its trace. The Hall density is 1/|eR|, from that mean, and counts the carriers only for a single round pocket. ρλ is the resistivity times an equal path, and its mean is that of the mean conductivity. The Hall mobility is the size of the mean R over the mean resistivity, so in an anisotropic metal it mixes directions. It's left out where the anisotropy is extreme, or puts it above the mobility for every choice of axes. The ballistic conductance is per area of the named plane. x lies along a, y in the plane of a and b, and z at right angles to both.", "tests": "Our tests, as shares of a Hall tensor's largest component (or of 0.5e-10 m³/C, if that is more), for assumed scattering: in the main method, finer meshes and sheets moved about 4,000 metals' tensors at 0 K by a median 0.3%, about one in 100 by over 10%, and the worst by 56%. Our own sum over the triangles stands in for the orbits where the usual sheets failed, where ρλ differs over tenfold between directions, or where the tensors at 0 and 295 K lie very far apart. In PBEsol, VASP with BoltzTraP2 repeated 131 cells of up to 8 atoms within a median 2.5% for equal paths and 5% for equal times, though a tenth were over about 20% off, and the worst 73%. The finer settings moved the mean transverse magnetoresistance at 100 T nm by a median 0.3% of itself and up to 20%, where it's over 0.001%. HSE06's k-mesh is twice as coarse as the others', and neither it nor the phonons' meshes were tested.", "lab_check": "Our Hall coefficients missed their lab check, which was fixed beforehand for equal paths. In 15 nonmagnetic compounds at room temperature, two of them silicides and none an aluminide, the main method's differed from the measured ones by a median 59%, with one sign wrong, and 5 of 14 elements' signs were wrong too. For equal times the compounds' differed by 57%, with no sign wrong. With the phonons' own scattering they differed by 39%, with no sign wrong, in the 14 that gave a value. Most of the measurements are of films or were read off figures, and three doubtful ones were left out. Other studies of three of our worst misses, which we looked for only afterwards, differ from those used by up to tenfold and lie nearer to ours, so these figures may overstate our errors up to twofold.", "series": ["The Al–Sr system: Hall coefficients", "Crystals in Imma with 2 Sr and 4 X in the primitive cell: Hall coefficients"], "doubts": ["Some of these results are doubtful; see the notes after them."], "with_the_phonons'_scattering": "Its phonons weren't calculated, so its stability is unchecked too.", "Hall_coefficient_at_295_K_for_assumed_scattering_1e-10_m3_C": {"r²SCAN": {"equal_mean_free_paths": {"field along a": -5.84, "field along b": 12.1, "field along c": 5.58, "mean": 3.95}, "equal_relaxation_times": {"field along a": 6.71, "field along b": 21.9, "field along c": 9.16, "mean": 12.6}}, "PBEsol": {"equal_mean_free_paths": {"field along a": -9.05, "field along b": 1.92, "field along c": -4.02, "mean": -3.72}, "equal_relaxation_times": {"field along a": 1.65, "field along b": 13.6, "field along c": 1.57, "mean": 5.6}}, "LAK": {"equal_mean_free_paths": {"field along a": -4.95, "field along b": 21.5, "field along c": 9.56, "mean": 8.7}, "equal_relaxation_times": {"field along a": 9.62, "field along b": 29.5, "field along c": 15.3, "mean": 18.1}}, "HSE06": {"equal_mean_free_paths": {"field along a": 2.15, "field along b": 23.6, "field along c": 7.44, "mean": 11.1}, "equal_relaxation_times": {"field along a": 3.89, "field along b": 27.1, "field along c": 7.29, "mean": 12.8}}, "r²SCAN with spin–orbit coupling": {"equal_mean_free_paths": {"field along a": -5.89, "field along b": 12.1, "field along c": 5.57, "mean": 3.92}, "equal_relaxation_times": {"field along a": 6.7, "field along b": 21.9, "field along c": 9.17, "mean": 12.6}}}, "its_mean_for_equal_paths": {"sign": "The methods disagree on its sign.", "range_across_methods_1e-10_m3_C": 14.8, "as_percent_of_their_mean_size": 240.0, "equal_times_give_the_opposite_sign_in": ["PBEsol"]}, "from_that_mean": {"r²SCAN": {"sign": "as of holes", "Hall_density_1e22_per_cm3": 1.58, "Hall_density_per_atom": 0.396, "Hall_mobility_for_each_nm_of_path_cm2_V_s": 0.738}, "LAK": {"sign": "as of holes", "Hall_density_1e22_per_cm3": 0.717, "Hall_density_per_atom": 0.18, "Hall_mobility_for_each_nm_of_path_cm2_V_s": 1.32}, "HSE06": {"sign": "as of holes", "Hall_density_1e22_per_cm3": 0.564, "Hall_density_per_atom": 0.142, "Hall_mobility_for_each_nm_of_path_cm2_V_s": 1.82}, "r²SCAN with spin–orbit coupling": {"sign": "as of holes", "Hall_density_1e22_per_cm3": 1.59, "Hall_density_per_atom": 0.399, "Hall_mobility_for_each_nm_of_path_cm2_V_s": 0.733}}, "by_band_in_r²SCAN_for_equal_paths": {"about": "The bands near the Fermi level, upwards in energy, but for those with next to no part. Two that a screw axis sticks together on a face of the zone count as one.", "bands": [{"percent_of_the_conductivity": 6.6, "part_of_the_mean_Hall_coefficient_1e-10_m3_C": 4.8}, {"percent_of_the_conductivity": 47.7, "part_of_the_mean_Hall_coefficient_1e-10_m3_C": 24.4}, {"percent_of_the_conductivity": 45.7, "part_of_the_mean_Hall_coefficient_1e-10_m3_C": -25.3}]}, "magnetoresistance": {"about": "The rise of the resistivity in a field, in % and to no finer than 0.001, for equal paths. It depends only on the field times the path. A mean is over fields and currents along x, y and z. These values have no lab check.", "transverse_mean": {"r²SCAN": {"100 T nm": 2.5, "1000 T nm": 110.0}, "PBEsol": {"100 T nm": 2.6, "1000 T nm": 100.0}, "LAK": {"100 T nm": 2.5, "1000 T nm": 110.0}, "HSE06": {"100 T nm": 2.3, "1000 T nm": 100.0}, "r²SCAN with spin–orbit coupling": {"100 T nm": 2.5, "1000 T nm": 110.0}}, "longitudinal_mean": {"r²SCAN": {"100 T nm": 0.58, "1000 T nm": 12.0}, "PBEsol": {"100 T nm": 0.74, "1000 T nm": 15.0}, "LAK": {"100 T nm": 0.48, "1000 T nm": 9.3}, "HSE06": {"100 T nm": 0.48, "1000 T nm": 9.8}, "r²SCAN with spin–orbit coupling": {"100 T nm": 0.58, "1000 T nm": 12.0}}, "in_r²SCAN_at_100_T_nm": {"field along x": {"current along x": 0.31, "current along y": 1.5, "current along z": 2.4}, "field along y": {"current along x": 2.3, "current along y": 0.62, "current along z": 4.2}, "field along z": {"current along x": 1.7, "current along y": 2.7, "current along z": 0.82}}}, "Fermi_surface": {"r²SCAN": {"rho_lambda_1e-16_ohm_m2": {"along a": 35.2, "along b": 83.2, "along c": 64.2, "mean": 53.5}, "mean_speed_1e5_m_s": 6.43, "ballistic_conductance_1e15_S_m2": {"(001)": 0.119, "(100)": 0.179, "(010)": 0.0997, "(110)": 0.165, "(101)": 0.169, "(011)": 0.115, "(111)": 0.158}}, "PBEsol": {"rho_lambda_1e-16_ohm_m2": {"along a": 29.3, "along b": 54.4, "along c": 41.1, "mean": 39.1}, "mean_speed_1e5_m_s": 5.78, "ballistic_conductance_1e15_S_m2": {"(001)": 0.178, "(100)": 0.225, "(010)": 0.149, "(110)": 0.212, "(101)": 0.22, "(011)": 0.172, "(111)": 0.208}}, "LAK": {"rho_lambda_1e-16_ohm_m2": {"along a": 41.2, "along b": 103.0, "along c": 87.8, "mean": 66.1}, "mean_speed_1e5_m_s": 6.53, "ballistic_conductance_1e15_S_m2": {"(001)": 0.0904, "(100)": 0.15, "(010)": 0.0797, "(110)": 0.138, "(101)": 0.14, "(011)": 0.0897, "(111)": 0.131}}, "HSE06": {"rho_lambda_1e-16_ohm_m2": {"along a": 38.5, "along b": 88.5, "along c": 83.5, "mean": 61.0}, "mean_speed_1e5_m_s": 7.19, "ballistic_conductance_1e15_S_m2": {"(001)": 0.0964, "(100)": 0.161, "(010)": 0.0905, "(110)": 0.149, "(101)": 0.15, "(011)": 0.0986, "(111)": 0.141}}, "r²SCAN with spin–orbit coupling": {"rho_lambda_1e-16_ohm_m2": {"along a": 35.2, "along b": 83.2, "along c": 64.2, "mean": 53.5}, "mean_speed_1e5_m_s": 6.43, "ballistic_conductance_1e15_S_m2": {"(001)": 0.119, "(100)": 0.179, "(010)": 0.0997, "(110)": 0.165, "(101)": 0.169, "(011)": 0.115, "(111)": 0.158}}}, "at_0_K": {"Hall_coefficient_1e-10_m3_C": {"r²SCAN": {"equal_mean_free_paths": {"field along a": -9.96, "field along b": 14.6, "field along c": 6.49, "mean": 3.71}, "equal_relaxation_times": {"field along a": 6.64, "field along b": 23.3, "field along c": 9.05, "mean": 13.0}}, "LAK": {"equal_mean_free_paths": {"field along a": 4.15, "field along b": 31.3, "field along c": 11.8, "mean": 15.7}, "equal_relaxation_times": {"field along a": 10.2, "field along b": 31.6, "field along c": 15.1, "mean": 19.0}}, "HSE06": {"equal_mean_free_paths": {"field along a": 4.86, "field along b": 29.1, "field along c": 9.24, "mean": 14.4}, "equal_relaxation_times": {"field along a": 3.61, "field along b": 28.0, "field along c": 7.27, "mean": 13.0}}, "r²SCAN with spin–orbit coupling": {"equal_mean_free_paths": {"field along a": -10.0, "field along b": 14.6, "field along c": 6.49, "mean": 3.68}, "equal_relaxation_times": {"field along a": 6.64, "field along b": 23.3, "field along c": 9.05, "mean": 13.0}}}, "largest_change_of_a_component_with_finer_meshes_and_sheets_in_r²SCAN": {"equal_mean_free_paths": {"1e-10_m3_C": 0.058, "percent_of_the_largest_component": 0.4}, "equal_relaxation_times": {"1e-10_m3_C": 0.036, "percent_of_the_largest_component": 0.2}}}, "copper_calculated_likewise": {"Hall_coefficient_at_295_K_1e-10_m3_C": {"with_the_phonons'_scattering": {"r²SCAN": -0.399, "PBEsol": -0.389, "RPBE": -0.477}, "equal_mean_free_paths": {"r²SCAN": -0.357, "PBEsol": -0.358, "LAK": -0.35, "HSE06": -0.375}, "equal_relaxation_times": {"r²SCAN": -0.452, "PBEsol": -0.453, "LAK": -0.444, "HSE06": -0.472}}, "transverse_magnetoresistance_at_100_T_nm_percent": {"r²SCAN": 0.027, "PBEsol": 0.027, "LAK": 0.027, "HSE06": 0.028}}, "structure_in_r²SCAN": {"conventional_cell": {"lengths_A": [4.8029, 7.9261, 7.915], "angles_deg": [90.0, 90.0, 90.0]}, "primitive_vectors_A": [[-2.4015, 3.9631, 3.9575], [2.4015, -3.9631, 3.9575], [2.4015, 3.9631, -3.9575]], "fractional_sites": [["Sr", 0.3006, 0.0506, 0.25], ["Sr", 0.6994, 0.9494, 0.75], ["Al", 0.7298, 0.6608, 0.0691], ["Al", 0.0917, 0.6608, 0.4309], ["Al", 0.9083, 0.3392, 0.5691], ["Al", 0.2702, 0.3392, 0.9309]]}, "notes_on_the_results": {"doubts": ["For a field along at least one axis, the Hall coefficient's sign depends on the scattering.", "In r²SCAN its bands' parts of the mean Hall coefficient for equal paths nearly cancel, so unequal scattering could change even its sign.", "In r²SCAN its ρλ differs 2.4-fold between directions, so a polycrystal's Hall coefficient can lie far from this mean."]}, "run_times": ["r²SCAN relaxation of the crystal, with a search for lower electronic states, in our DFT code (6 atoms): 287 s on 32 vCPUs (Intel Xeon).", "r²SCAN Fermi sheets at 295 K, with their orbits in a magnetic field, in our DFT code (6 atoms): 62 s on 16 vCPUs (Intel Xeon).", "r²SCAN Fermi sheets at 0 K, with their orbits in a magnetic field, in our DFT code, 2 runs (6 atoms): 23 to 92 s each on 16 vCPUs (AMD EPYC, Intel Xeon).", "PBEsol Fermi sheets at 295 K, with their orbits in a magnetic field, in our DFT code (6 atoms): 81 s on 16 vCPUs (Intel Xeon).", "LAK Fermi sheets at 295 K, with their orbits in a magnetic field, in our DFT code (6 atoms): 112 s on 16 vCPUs (Intel Xeon).", "LAK Fermi sheets at 0 K, with their orbits in a magnetic field, in our DFT code (6 atoms): 29 s on 16 vCPUs (Intel Xeon).", "HSE06 Fermi sheets at 295 K, with their orbits in a magnetic field, in our DFT code (6 atoms): 73 s on 16 vCPUs (Intel Xeon).", "HSE06 Fermi sheets at 0 K, with their orbits in a magnetic field, in our DFT code (6 atoms): 97 s on 16 vCPUs (Intel Xeon).", "r²SCAN with spin–orbit coupling Fermi sheets at 295 K, with their orbits in a magnetic field, in our DFT code (6 atoms): 365 s on 16 vCPUs (Intel Xeon).", "r²SCAN with spin–orbit coupling Fermi sheets at 0 K, with their orbits in a magnetic field, in our DFT code (6 atoms): 128 s on 16 vCPUs (Intel Xeon)."]}